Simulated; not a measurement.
{"formula": "La3Cr2AmV2O12", "space_group": "P2", "property": "magnetic ordering temperature, exchange couplings and magnons", "method": {"name": "r²SCAN linear response, with a classical Monte Carlo", "program": "The DFT code and UppASD 6.0.2", "known_error": "On insulators it came within a fifth of the measured ordering temperature for 10 of 16 in our first test, but within a quarter for only 3 of 11 in a second, where it gave 0.5 to 5 times the measured one."}, "notes": ["These values belong to the calculated collinear order, which may well not be the real one, and another order would have others.", "The spins are turned slightly, with all the electrons free to relax, and the energy is mapped on E = −Σ J e·e over pairs of unit vectors, so a positive J favours parallel spins.", "The response is on a k-mesh of 54 points, with 412 empty bands and a smearing of 0.05 eV.", "The response leaves out the U with which the crystal was relaxed.", "The Curie–Weiss temperature is much rougher than an ordering temperature, and can have the wrong sign where couplings compete.", "For Cr, Mn, Fe and Ni, r²SCAN's couplings are about 1.1 to 1.7 times too strong (judging by Alaei et al., arXiv:2504.15764). Classical spins order too low, which partly hides that in the temperature.", "The remaining notes are on the crystal's structure and ground state.", "Nearly all the compounds of Am from which the hull is built are copies of like elements' compounds, so a missing competing phase is likelier than usual.", "A partly filled 5f shell has several states in r²SCAN, and a calculation can end in one that is up to 0.1 eV per atom above the lowest, with another gap and another ranking of the magnetic orders. An order of the 5f electrons can distort a crystal far more here than it really does: in our tests it strained a cubic one by 3.5%. In our tests against measurement, r²SCAN bound trivalent americium too weakly, by about 0.8 eV for each Am atom, and tetravalent by 0.4. So it can make americium divalent where it really isn't.", "The ground state's moments on americium are the spins alone, without the orbital moments that spin–orbit coupling brings. In trivalent americium, the usual kind, the orbital moment cancels the spin, so americium may really have no moment.", "r²SCAN puts the filled 5f levels of americium too high and the empty ones too low, so the real gap may be much wider than r²SCAN's, as it was by 1.5 to 2 eV in our tests of three dioxides.", "r²SCAN+U can choose the wrong magnetic order, or give one to a crystal that really has none."], "caution": "Some of these results are doubtful; see the notes after them.", "values": {"neel_temperature_K": null}, "structure": {"cell": {"a": 3.941, "b": 7.788, "c": 7.687, "beta": 90.01}, "sites": [["La", "1a", 0, 0, 0], ["La", "1a", 0, 0.4935, 0], ["La", "1b", 0, 0.9938, 0.5], ["Cr", "2e", 0.4984, 0.2441, 0.7481], ["Am", "1b", 0, 0.4857, 0.5], ["V", "2e", 0.4985, 0.7415, 0.7478], ["O", "1c", 0.5, 0.2961, 0], ["O", "1c", 0.5, 0.6937, 0], ["O", "1d", 0.5, 0.1888, 0.5], ["O", "1d", 0.5, 0.795, 0.5], ["O", "2e", 0.001, 0.741, 0.2502], ["O", "2e", 0.0015, 0.246, 0.2517], ["O", "2e", 0.4945, 0.4899, 0.6919], ["O", "2e", 0.4997, 0.9966, 0.1999]], "relaxed_in": "r²SCAN+U (U = 1 eV on Cr and 1 eV on V)", "starting_structure": "a guess, made by putting other elements into another crystal's structure, with its cell estimated from like compounds, by learned potentials and a fit to DFT's volumes"}, "ground_state": {"method": "r²SCAN+U", "program": "dft", "energy_above_hull_meV_per_atom": 31, "magnetic_order": "antiferromagnetic"}, "notes_on_the_results": {"notes": ["Because of the f moments of Am, none of the figures below is given as a value.", "In this calculation it is an insulator, with a gap of 0.26 eV. That is judged on a k-mesh, between whose points so narrow a gap may close. Its spins are Cr 2.90, Am 6.15 and V 1.76 μB, with what they induce around them. Spin–orbit coupling is left out, and the functional describes the f moments of Am badly, so what follows may be far from the truth.", "The chief couplings in meV, each with the first atom's number of such neighbours and how their spins lie: Cr–Am −2.2 (1 at 3.33 Å, parallel), −1.3 (1 at 3.33 Å, opposed); Am–V +9.6 (2 at 3.39 Å, parallel), −2.3 (2 at 3.39 Å, opposed); V–V +7.4 (1 at 3.81 Å, opposed), −15.2 (2 at 3.94 Å, opposed); Cr–Cr −13.0 (1 at 3.81 Å, opposed), −12.6 (1 at 3.87 Å, opposed), −21.2 (2 at 3.94 Å, opposed); Cr–V −8.0 (1 at 3.87 Å, opposed), −9.8 (1 at 3.91 Å, opposed). They are chosen by strength, number and nearness, and the strongest left out is V–V +9.4 (1 at 3.88 Å, opposed).", "All of one atom's couplings add up to: Cr +81.7, Am +21.2, V +39.0 meV. In such a sum each counts as positive where it favours this order. The model fades them out between 7 and 14 Å, and each sum is of the faded ones, though the chief couplings are given whole. In the model, parallel spins lie 51 meV per spin above this order, with the structure held.", "Cooled in UppASD, the model ends in a spiral or canted state, 1.7 meV per spin below this order. That gain is 6.2% of the cooled state's energy. In that state the V–V pairs at 3.88 Å that are opposed in this order have a mean cosine of +0.68, and the Cr–V pairs at 3.91 Å that are opposed in this order have a mean cosine of −0.75.", "In a classical Monte Carlo (UppASD) the cooled state orders at 147 K, against 279 K in mean field. That state isn't the collinear order that was calculated. Couplings from small turns may not hold so far from the calculated order, so they suggest only that turning some spins would lower it. The Curie–Weiss temperature is −102 K for these classical spins.", "With the same couplings, quantum spins that all had one S would have mean-field and Curie–Weiss temperatures (S + 1)/S times as large as these classical ones. But the model's moments differ in size, and if the real spins do too, no such factor holds.", "The remaining notes are on the crystal's structure and ground state.", "The crystal's structure is within 0.1 Å of space group Pmm2.", "The crystal's relaxation began in space group Pmm2 with 20 atoms in the primitive cell, and didn't keep that symmetry.", "The ground state's band edges weren't searched for again with spin–orbit coupling, so its gap with that may be too wide."]}, "run_times": {"this_property": ["r²SCAN single point (40 atoms, 36 k-points, spin-polarised, light settings): 1.9 min on 16 vCPUs (Intel Xeon).", "r²SCAN single point with exchange couplings (40 atoms, 54 k-points, spin-polarised): 43 min on 32 vCPUs (Intel Xeon).", "UppASD, classical Heisenberg Monte Carlo temperature scan with the model's ground state (10 spins and 1,188 couplings per cell, supercells of some thousands of spins): 34 s on 16 vCPUs (AMD EPYC).", "Together these used 23 vCPU-hours."]}}